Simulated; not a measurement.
{"formula": "CrTiS4", "space_group": "P2/m", "property": "magnetic ground state among collinear orders", "method": {"name": "r²SCAN+rVV10", "program": "dft", "known_error": "On metals of V to Ni other than oxides and halides in our tests, it told rightly whether a magnet has a net moment or is an antiferromagnet in 82 of 96, made strong magnets' net moments 14% too large on average, and gave moments to 13 of 22 that have no magnetic order. Its competing phases and elements may have used any of our builds. Put on one zero, their energies agreed within 0.13 meV per atom in nine of ten, but about one magnetic run in fifty ended in another state."}, "notes": ["The moments are spins alone, and a site's is that within a sphere whose radius is about 0.4 of its atom's shortest bond.", "A label such as S1 counts that element's sites, in the structure's order.", "The polarisation is averaged over about 0.1 eV.", "Moments that are too large can reverse the polarisation's sign, as they do in iron.", "In our tests, without rVV10, r²SCAN made most magnetic metals' net moments too large, a few by over half. A weak moment can be several times too large, and even a large one may not be real.", "Without a U, r²SCAN+rVV10 can turn an insulating sulfide or selenide with moments into a metal, as r²SCAN did GaV₄S₈ in our tests, though most such metals had no gap in HSE06 either."], "caution": "Some of these results are doubtful; see the notes after them.", "structure": {"cell": {"a": 5.684, "b": 3.372, "c": 6.213, "beta": 107.73}, "sites": [["Cr", "1a", 0, 0, 0], ["Ti", "1e", 0.5, 0.5, 0], ["S", "2m", 0.2511, 0, 0.7582], ["S", "2n", 0.237, 0.5, 0.2362]], "relaxed_in": "r²SCAN+rVV10", "starting_structure": "a calculated one from the Alexandria database"}, "values": {"magnetic_order": "ferromagnetic", "kind_of_order_is_decided_in_this_method": true, "net_moment_μB_per_formula_unit": 2.2, "magnetisation_T": 0.23, "site_moments_μB": {"Cr": 2.37, "Ti": 0.07, "S1": -0.1, "S2": -0.12}, "spin_polarisation_at_fermi_level_percent": 65, "list_of_orders": [{"order": "parallel spins", "energy_meV_per_magnetic_atom": 0}, {"order": "spins opposed in none of the Cr–Cr pairs at 3.37 Å, none at 5.69 Å and all at 6.21 Å", "energy_meV_per_magnetic_atom": 6.3}, {"order": "spins opposed in half of the Cr–Cr pairs at 3.37 Å, none at 5.69 Å and none at 6.21 Å", "energy_meV_per_magnetic_atom": 45}, {"order": "spins opposed in all of the Cr–Cr pairs at 3.37 Å, none at 5.69 Å and none at 6.21 Å", "energy_meV_per_magnetic_atom": 63}]}, "ground_state": {"method": "r²SCAN+rVV10", "program": "dft", "energy_above_hull_meV_per_atom": 90}, "notes_on_the_results": {"notes": ["By their coarse meshes of k-points, the list's energies can be several meV off.", "This is the lowest state found from 15 collinear starts. The list's distances and energies, per Cr, are from rougher runs with fewer k-points, on the structure relaxed from parallel spins. With the two compared states relaxed and with the full k-points, the best other state lies 5.1 meV per Cr higher. The list leaves out further states, from +63 up."]}}